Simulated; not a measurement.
{"formula": "SO2", "space_group": "Aea2", "property": "band gap under pressure", "method": {"name": "r²SCAN+rVV10, from cells of slightly less and more volume with the shape and atoms relaxed, at 0 K", "program": "dft", "known_error": "In our tests of r²SCAN on nine mostly stiff crystals without moments, the gap's dE/d ln V was on average 1.0 eV from the measured one and its dE/dP 7 meV per GPa, though a soft crystal's error per GPa can be many times that."}, "notes": ["Its molecules, chains or layers are only weakly bound to one another, so the modulus, and any slope per GPa, is rough.", "The remaining notes are on the crystal's structure and ground state.", "In a crystal of molecules, the gap in r²SCAN+rVV10 was typically 35 to 45% narrower than by G₀W₀ in our tests."], "structure": {"cell": {"a": 5.861, "b": 5.793, "c": 5.995}, "sites": [["S", "4a", 0, 0, 0], ["O", "8b", 0.1438, 0.1538, 0.127]], "relaxed_in": "r²SCAN+rVV10", "starting_structure": "a measured one from the Crystallography Open Database"}, "values": {"gap_slope_with_pressure_meV_per_GPa": -224, "gap_slope_with_log_volume_eV": 2.62, "least_direct_gap_slope_with_log_volume_eV": 1.07, "hydrostatic_bulk_modulus_GPa": 11.7}, "ground_state": {"method": "r²SCAN+rVV10", "program": "dft", "energy_above_hull_meV_per_atom": 0, "band_gap_eV": 2.81, "magnetic_order": "none"}, "notes_on_the_results": {"notes": ["With 2% less and more volume (steps of 0.02 in ln V), and the shape and atoms relaxed, the pressure changes by +0.25 and −0.22 GPa, which is a bulk modulus of 11.7 GPa. Each 1% of volume changes a by 0.28%, b by 0.29% and c by 0.43%.", "The r²SCAN+rVV10 gap changes by −53 meV when squeezed and by +51 meV when stretched, so dE/d ln V is 2.62 eV and dE/dP is −224.0 meV per GPa.", "The least direct gap changes by −22 meV when squeezed and by +21 meV when stretched, so its dE/d ln V is 1.07 eV and its dE/dP is −91.7 meV per GPa.", "The remaining notes are on the crystal's structure and ground state.", "Its volume ends 8% smaller than in the measured structure from which it began. The calculation leaves out thermal and zero-point expansion."]}, "run_times": {"this_property": ["r²SCAN+rVV10 relaxation in a fixed cell, 6 runs (6 atoms, 392 k-points): from 6 s (1 step) to 11 s (4 steps) on 16 vCPUs (Intel Xeon), summing to 50 s.", "r²SCAN+rVV10 single point with band energies, 3 runs (6 atoms, 96 k-points, bands at 60 k-points): 7 s each on 4 vCPUs (Intel Xeon), summing to 21 s.", "Together these used 15 vCPU-minutes."]}}